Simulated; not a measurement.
{"formula": "Cd2GeSiAs4", "space_group": "I-4", "property": "point defect", "of": {"defect": "Cd vacancy", "site": ["Cd", "2c", 0, 0.5, 0.25]}, "method": {"name": "r²SCAN+rVV10 supercell at one k-point, searched from several starting structures in PBEsol, corrected for its size, and set against HSE06's band edges", "program": "VASP 6.6.1, with our DFT code for the band edges and the permittivity, and pydefect 0.10.1 for the correction", "known_error": "This sort of defect wasn't checked systematically, but donors' levels deeper than 0.1 eV were 0.4 eV from measured ones on average, and anion vacancies' 0.6 eV; formation energies were 0.5 eV off for Schottky and Frenkel pairs, nearly all in halides, and a like calculation of neutral oxygen vacancies was 0.8 eV off."}, "notes": ["Charges from +2 to −2 were calculated, in a supercell of 48 atoms whose images lie 10.9 Å apart. There, at one mean-value k-point, away from Γ, VASP relaxed 18 defect structures with PBEsol, and then, with r²SCAN+rVV10, the best at each charge that the defect held. A relaxation stops, often at its first step in the second functional, once it is predicted to gain under 4 meV more in the first or 8 meV in the second, and that gain is counted. One that runs out of steps may have up to 50 meV left. The size correction (after Kumagai and Oba) uses a static permittivity of 14.9 to 15.0 by axis. Of two sites it is on the one that is lowest at a charge of −2, by 0.07 eV in PBEsol. Its other charges were started only there, and on another site its levels may differ.", "At a charge of 0 or above, the vacancy's holes can bond the anions around it in many ways. So further starting structures brought those anions together, or moved one towards the empty site. The most promising new structures, if any, were also relaxed in r²SCAN+rVV10, and count where it finds them clearly lower. A still lower one isn't ruled out.", "Only the nearest neighbours are listed, so longer bonds may be left out."], "caution": "Some of these results are doubtful; see the notes after them.", "structure": {"cell": {"a": 5.927, "c": 11.061}, "sites": [["Cd", "2a", 0, 0, 0], ["Cd", "2c", 0, 0.5, 0.25], ["Ge", "2b", 0, 0, 0.5], ["Si", "2d", 0, 0.5, 0.75], ["As", "8g", 0.2158, 0.2557, 0.6278]], "relaxed_in": "r²SCAN+rVV10", "starting_structure": "a calculated one from the Open Quantum Materials Database"}, "values": {"host_band_gap_eV": 1.01, "stable_charges": [0, -1, -2], "transition_levels": [{"charges": "0/-1", "above_valence_band_eV": 0.02, "below_conduction_band_eV": 0.99, "kind": "shallow acceptor"}, {"charges": "-1/-2", "above_valence_band_eV": 0.07, "below_conduction_band_eV": 0.94, "kind": "shallow acceptor"}], "formation_energy_with_fermi_level_at_valence_band_top_eV": {"+2": 2.37, "0": 2.21, "-1": 2.22, "-2": 2.29}, "formation_energy_with_fermi_level_in_mid_gap_eV": 1.28, "growth_for_these_energies": {"favours_the_defect": "most", "chemical_potentials_from_elements_at_0_K_eV": {"Cd": -0.35}, "in_equilibrium_with": ["solid CdSiAs₂ from the Materials Project", "solid GeAs₂ from the Materials Project"]}, "opposite_growth": {"chemical_potentials_from_elements_at_0_K_eV": {"Cd": -0.11}, "in_equilibrium_with": ["elemental Ge", "solid CdSiAs₂ from the Materials Project", "solid Cd₃As₂ from the Materials Project"], "adds_to_formation_energy_eV": 0.24}}, "ground_state": {"method": "r²SCAN+rVV10", "program": "our DFT code", "energy_above_hull_meV_per_atom": 0, "magnetic_order": "none"}, "notes_on_the_results": {"notes": ["Aligned by the mean electrostatic potential, HSE06's valence-band top lies 0.16 eV below r²SCAN+rVV10's, and its conduction-band bottom 0.20 eV above r²SCAN+rVV10's, whose gap is 0.65 eV with the supercell's settings. Unless it is said below, a deep level stays put while those edges move, so its depth changes by that edge's shift.", "The level (0/−1) is shallow: no deeper state of its hole was found by a search that began in PBEsol, and a hydrogen-like model with a calculated band mass of 0.27 free-electron masses binds it by roughly 0.016 eV. The level (−1/−2) is shallow: no deeper state of its hole was found by a search that began in PBEsol, and a hydrogen-like model with a calculated band mass of 0.27 free-electron masses binds it by roughly 0.066 eV. No positive state was found to be stable in the gap (though the crossing (+2/−2) lies only 0.02 eV inside the valence band).", "At a charge of −2, its 4 nearest As (at first 2.64 Å away) move about 0.3 Å inwards.", "At a charge of +2 it or the atoms near it can rearrange, but the best such structure that was found misses being stable by 0.16 eV where it comes nearest: one As atom nearby moves 2.5 Å, into the empty site, and then has 3 As at 2.49 to 2.59 Å.", "With the Fermi level at the valence-band top, the formation energy is 2.65 eV at a charge of +1. By these runs that charge is never stable, and in a larger cell the defect may not keep it.", "The remaining notes are on the crystal's structure and ground state.", "At its size, the gap in r²SCAN+rVV10 is typically 20 to 40% too narrow, by our tests, and can be under half the real one."]}, "run_times": {"this_property": ["Our DFT code, r²SCAN single point, 2 runs (8 atoms): 8 s (4×4×4 k-mesh) and 16 s (200 k-points) on 4 vCPUs (AMD EPYC).", "Our DFT code, r²SCAN single point with band energies, 3 runs (8 atoms): from 13 s (128 k-points, bands at 3 k-points) to 30 s (128 k-points, bands at 97 k-points) on 4 vCPUs (AMD EPYC), summing to 56 s.", "Our DFT code, HSE06 single point with band energies (8 atoms, 75 k-points, bands at 2 k-points): 71 s on 16 vCPUs (AMD EPYC).", "Our DFT code, r²SCAN DFPT Γ-point phonons, permittivity and Born charges with their ground state (8 atoms, 200 k-points, further k-points of its own for the field's response): 2.4 min on 16 vCPUs (AMD EPYC).", "pydefect, finite-size charge corrections, 14 runs: 2 to 3 s each on 4 vCPUs (AMD EPYC), summing to 32 s.", "Its runs, timed or not, include those on the perfect crystal, and any on an element, but not those behind its hull of competing phases."]}}